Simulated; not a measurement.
{"material": "amorphous Al₀.₈Hf₀.₂O₁.₆ on monolayer MoSe₂", "family": "amorphous insulators on monolayer channels", "design": {"channel": "MoSe2", "host": "Al", "guest": "Hf", "share": 0.2, "nitrogen": 0}, "what": "one periodic stack of amorphous Al₀.₈Hf₀.₂O₁.₆ and monolayer MoSe₂, with two interfaces", "formula": "Al44Hf11Mo12H8O92Se24", "method": "A stack is periodic, with one perfect trigonal prismatic sheet of 12 formula units between the two faces of a film of the insulator. The film was melted and quenched alone by the learned potential PET-MAD, with every mass set to 25 u, and four hydrogens on each face, which extra anions balance (two H₂O in an oxide). Restraints kept it within 21 Å, the anions apart, and each hydrogen on an anion near its face. That potential, with D3's dispersion, laid the sheet on the film and set the stack's height. Then r²SCAN+rVV10 relaxed its atoms for up to about eight steps at Γ, and r²SCAN at one other k-point lined up the sheet and the film's middle by the potentials at their atoms. The insulator's edges are medians over 6 cells of the glass alone, which PET-MAD quenched and r²SCAN relaxed. They are from PBE0 with 1/ε∞ of exact exchange, in one snapshot of PET-MAD's zero-point and 300 K vibrations. The sheet is cut from the 2H crystal, as r²SCAN+rVV10 relaxes that. Its edges are the free sheet's in HSE06, each moved as spin–orbit coupling moves r²SCAN's. The code is our DFT code, but for the crystal, the spin–orbit shifts and the glass's ε∞, which are VASP's.", "check_against_measurements": {"summary": "This method failed its check, against 20 barriers for holes by photoemission on MoS₂ and WS₂ of one or more layers. A change of insulator was 1.31 eV off (root mean square), where 0.5 was allowed and predicting no change gives 1.28. The values were 1.0 eV off, and the worst, one each of TiO₂ and ZnO, 2.5 eV. Three changes of channel on silica were 0.95 eV off, against 0.57. Six conduction edges by internal photoemission were from 0.4 eV too low to 1.4 eV too high. These figures are from before hydrogen was tethered to the anions in the melt. The channel's gap, which the barrier for electrons subtracts, is unchecked, as are the density, the permittivity and the bonds.", "properties": {}}, "caveats": ["The barriers rest on the dipoles of the film's faces, which the potential and the assumed amount of hydrogen set, and the standard errors leave that out. The potential feels no long-range field, and nothing keeps a film unpolarised. So a stack's barriers are for the film's middle, between faces whose own can differ by 2 eV. An insulator that is grown on a sheet may meet it quite differently, and its screening of the sheet's gap isn't included.", "A stack has a gap if r²SCAN gives it over 0.3 eV at its one k-point. The others are averaged in, and the mean is unsound if they are the majority.", "By our own rule, a cell is partly crystallised if its cations' strongest Bragg peak is over half a perfect crystal's. Glassy ones have 0.15 to 0.4 of it, and some lie between.", "The hybrid's gaps of these glasses can miss those of real films by about 2 eV either way. Silica's is 9.9 eV against a measured 8.9 (Afanas'ev and Stesmans, 2000).", "The quick quench leaves defects in some films, such as molecules of water, or silicon with under four anions."], "this_stack": {"electron_barrier_ev": 1.653, "hole_barrier_ev": 3.625, "r2scan_gap_at_one_k_point_ev": 1.99}, "mean_of_all_stacks": {"electron_barrier_ev": 2.006, "hole_barrier_ev": 3.273, "percent_with_a_gap": 100.0}, "partly_crystallised": false, "strongest_bragg_peak_of_the_cations": 0.138, "closest_pair_across_without_hydrogen": {"atoms": "Se–O", "angstrom": 2.93}, "hydrogens_on_no_anion": 0, "oxygens_with_two_or_more_hydrogens": 0, "quench_ps": 14.7, "structure_from_learned_potential": {"lattice_angstrom": [[11.46, 0.0, 0.0], [-5.73, 9.924, 0.0], [0.0, 0.0, 24.831]], "sites_fractional": [["Mo", 0.1518, 0.6644, 0.0609], ["Se", 0.8171, 0.3329, 0.9967], ["Se", 0.8197, 0.3346, 0.1258], ["Mo", 0.3178, 0.9977, 0.0611], ["Se", 0.9863, 0.6663, 0.9939], ["Se", 0.9859, 0.6654, 0.1279], ["Mo", 0.1522, 0.1637, 0.0624], ["Se", 0.8197, 0.8322, 0.9943], ["Se", 0.8176, 0.8308, 0.1281], ["Mo", 0.3186, 0.4981, 0.0608], ["Se", 0.9871, 0.1636, 0.9959], ["Se", 0.9842, 0.1644, 0.1286], ["Mo", 0.4843, 0.8302, 0.06], ["Se", 0.1519, 0.4975, 0.994], ["Se", 0.1526, 0.4983, 0.1278], ["Mo", 0.4859, 0.3316, 0.0613], ["Se", 0.1515, 0.9982, 0.9949], ["Se", 0.1521, 0.9973, 0.1287], ["Mo", 0.652, 0.6649, 0.0606], ["Se", 0.318, 0.3299, 0.995], ["Se", 0.3196, 0.3325, 0.128], ["Mo", 0.8183, 0.9973, 0.0614], ["Se", 0.4847, 0.6637, 0.9933], ["Se", 0.4854, 0.6652, 0.1269], ["Mo", 0.6498, 0.1629, 0.0613], ["Se", 0.3173, 0.8316, 0.9937], ["Se", 0.319, 0.8311, 0.1273], ["Mo", 0.8192, 0.5026, 0.061], ["Se", 0.4843, 0.1639, 0.9942], ["Se", 0.4852, 0.1645, 0.1282], ["Mo", 0.9857, 0.8315, 0.0616], ["Se", 0.6514, 0.4983, 0.994], ["Se", 0.6519, 0.4994, 0.1277], ["Mo", 0.9875, 0.3319, 0.0613], ["Se", 0.6523, 0.9987, 0.9942], ["Se", 0.6496, 0.9953, 0.1267], ["O", 0.5439, 0.1485, 0.3189], ["O", 0.0867, 0.6481, 0.7133], ["O", 0.1598, 0.9917, 0.6663], ["O", 0.1833, 0.5128, 0.7466], ["O", 0.0136, 0.5458, 0.3349], ["Al", 0.7764, 0.3816, 0.4736], ["O", 0.3671, 0.5578, 0.6555], ["Al", 0.0357, 0.0304, 0.6475], ["O", 0.4816, 0.9086, 0.5115], ["O", 0.5631, 0.8634, 0.8299], ["Hf", 0.7124, 0.1299, 0.303], ["Al", 0.885, 0.7064, 0.6042], ["Al", 0.7284, 0.2886, 0.7466], ["O", 0.4877, 0.0589, 0.7993], ["O", 0.9591, 0.9904, 0.4939], ["O", 0.7728, 0.6662, 0.5501], ["Al", 0.2987, 0.6356, 0.3478], ["O", 0.3139, 0.2584, 0.6141], ["Al", 0.5503, 0.8685, 0.5689], ["O", 0.096, 0.4896, 0.6356], ["O", 0.1969, 0.0995, 0.5383], ["O", 0.7307, 0.1561, 0.2268], ["O", 0.9595, 0.4905, 0.8231], ["O", 0.6217, 0.0576, 0.5944], ["O", 0.9645, 0.7794, 0.4886], ["O", 0.8181, 0.0111, 0.7772], ["O", 0.1718, 0.0295, 0.4389], ["O", 0.8505, 0.6538, 0.7592], ["O", 0.5863, 0.5354, 0.4019], ["Al", 0.7464, 0.8624, 0.6312], ["O", 0.1773, 0.4777, 0.3819], ["Al", 0.9651, 0.5992, 0.7726], ["Al", 0.972, 0.6357, 0.4745], ["O", 0.046, 0.1666, 0.6051], ["O", 0.1405, 0.5432, 0.5407], ["O", 0.1184, 0.27, 0.4857], ["Al", 0.1333, 0.9048, 0.8334], ["O", 0.3812, 0.0613, 0.6097], ["O", 0.94, 0.3966, 0.441], ["Al", 0.9914, 0.1128, 0.3143], ["Al", 0.4474, 0.0518, 0.7318], ["O", 0.4414, 0.7266, 0.7437], ["Hf", 0.1278, 0.4508, 0.4609], ["O", 0.13, 0.7567, 0.805], ["Hf", 0.665, 0.858, 0.3581], ["O", 0.0912, 0.7842, 0.2603], ["O", 0.9905, 0.9153, 0.8406], ["O", 0.1367, 0.676, 0.4594], ["O", 0.0543, 0.0042, 0.2936], ["O", 0.709, 0.7334, 0.3156], ["O", 0.3373, 0.5253, 0.8296], ["Al", 0.4478, 0.2345, 0.6393], ["Hf", 0.6988, 0.5603, 0.7098], ["O", 0.5604, 0.8521, 0.6461], ["Al", 0.1027, 0.9684, 0.3606], ["O", 0.9687, 0.2729, 0.6992], ["O", 0.8679, 0.3, 0.3344], ["Al", 0.0648, 0.118, 0.4491], ["Al", 0.2231, 0.4026, 0.7841], ["Al", 0.3371, 0.0704, 0.5428], ["Hf", 0.5951, 0.069, 0.4584], ["O", 0.7255, 0.4488, 0.338], ["O", 0.2742, 0.0109, 0.3515], ["O", 0.0486, 0.2808, 0.7999], ["O", 0.7666, 0.5541, 0.635], ["Al", 0.2161, 0.1157, 0.7274], ["Al", 0.4739, 0.5956, 0.4287], ["Al", 0.3483, 0.0889, 0.4191], ["Hf", 0.5133, 0.6762, 0.8093], ["Al", 0.5015, 0.6994, 0.6835], ["O", 0.4233, 0.6859, 0.5617], ["O", 0.8473, 0.545, 0.4257], ["O", 0.6836, 0.985, 0.422], ["Al", 0.5204, 0.3955, 0.4484], ["O", 0.4356, 0.994, 0.4101], ["Al", 0.649, 0.0276, 0.6599], ["Al", 0.5897, 0.291, 0.3589], ["O", 0.7713, 0.2109, 0.8013], ["O", 0.4327, 0.132, 0.4861], ["O", 0.6027, 0.3065, 0.5979], ["Al", 0.8488, 0.9231, 0.8335], ["Al", 0.4403, 0.5571, 0.5269], ["O", 0.81, 0.0401, 0.6549], ["O", 0.4445, 0.2757, 0.8245], ["Hf", 0.7719, 0.6483, 0.3657], ["Al", 0.6634, 0.4834, 0.5666], ["O", 0.0325, 0.698, 0.6058], ["O", 0.6404, 0.4152, 0.4973], ["O", 0.2842, 0.7485, 0.6022], ["Al", 0.4622, 0.3523, 0.7513], ["O", 0.5793, 0.6844, 0.4847], ["O", 0.938, 0.2753, 0.8956], ["O", 0.4013, 0.4373, 0.4712], ["O", 0.3285, 0.6106, 0.4671], ["O", 0.9067, 0.8683, 0.6254], ["Al", 0.9948, 0.5086, 0.5834], ["O", 0.5231, 0.5059, 0.5754], ["Al", 0.8627, 0.4304, 0.3744], ["O", 0.4492, 0.2645, 0.3984], ["Al", 0.096, 0.7227, 0.3241], ["Hf", 0.251, 0.7211, 0.756], ["O", 0.2723, 0.7752, 0.3392], ["O", 0.2764, 0.4296, 0.5691], ["Al", 0.2605, 0.5709, 0.6019], ["O", 0.0653, 0.2748, 0.2925], ["Al", 0.4063, 0.9588, 0.3403], ["O", 0.8123, 0.0244, 0.3163], ["O", 0.6216, 0.1266, 0.7061], ["Al", 0.9335, 0.2156, 0.6325], ["O", 0.7965, 0.0192, 0.876], ["O", 0.0408, 0.091, 0.3802], ["O", 0.2668, 0.987, 0.8796], ["O", 0.5503, 0.9335, 0.3205], ["Hf", 0.782, 0.8039, 0.4959], ["Al", 0.0588, 0.4101, 0.3212], ["O", 0.3329, 0.8892, 0.7047], ["O", 0.3993, 0.1707, 0.7092], ["Al", 0.0389, 0.4598, 0.7029], ["O", 0.72, 0.2244, 0.5088], ["Al", 0.6966, 0.2287, 0.5771], ["O", 0.2353, 0.033, 0.7829], ["O", 0.2167, 0.8921, 0.536], ["O", 0.8679, 0.3107, 0.6007], ["O", 0.0007, 0.7852, 0.3605], ["O", 0.8899, 0.5069, 0.5286], ["Hf", 0.2871, 0.7428, 0.513], ["Al", 0.3998, 0.4347, 0.6264], ["Al", 0.3731, 0.0954, 0.8319], ["Al", 0.1906, 0.2472, 0.5591], ["O", 0.7748, 0.7996, 0.4138], ["O", 0.0487, 0.0905, 0.7151], ["O", 0.545, 0.5405, 0.7635], ["O", 0.8769, 0.4305, 0.7238], ["O", 0.4629, 0.685, 0.3717], ["Hf", 0.2197, 0.8648, 0.6313], ["Al", 0.9369, 0.3333, 0.8316], ["Al", 0.095, 0.9411, 0.5014], ["O", 0.6865, 0.2729, 0.413], ["O", 0.2824, 0.2986, 0.7514], ["Al", 0.6916, 0.03, 0.8199], ["O", 0.7191, 0.7479, 0.8307], ["O", 0.4997, 0.4056, 0.676], ["O", 0.2238, 0.5454, 0.2852], ["O", 0.6658, 0.719, 0.6774], ["O", 0.7073, 0.8718, 0.5623], ["Al", 0.9593, 0.1559, 0.7488], ["O", 0.6327, 0.3697, 0.7491], ["H", 0.0499, 0.945, 0.2649], ["H", 0.132, 0.7666, 0.23], ["H", 0.2574, 0.4938, 0.2671], ["H", 0.7807, 0.2388, 0.207], ["H", 0.8621, 0.1097, 0.8907], ["H", 0.5327, 0.3273, 0.8403], ["H", 0.762, 0.6993, 0.8158], ["H", 0.9087, 0.3106, 0.9245]]}, "structure_after_r2scan": {"lattice_angstrom": [[11.46, 0.0, 0.0], [-5.73, 9.924, 0.0], [0.0, 0.0, 24.831]], "sites_fractional": [["Mo", 0.1081, 0.6533, 0.0614], ["Se", 0.7743, 0.3208, 0.9957], ["Se", 0.7753, 0.3234, 0.1261], ["Mo", 0.2749, 0.9868, 0.0614], ["Se", 0.9431, 0.656, 0.994], ["Se", 0.9419, 0.6542, 0.1284], ["Mo", 0.1097, 0.1528, 0.0628], ["Se", 0.7758, 0.8213, 0.9948], ["Se", 0.7748, 0.8196, 0.1289], ["Mo", 0.2755, 0.4869, 0.0616], ["Se", 0.9433, 0.1509, 0.9968], ["Se", 0.9423, 0.1532, 0.1294], ["Mo", 0.4412, 0.8197, 0.0608], ["Se", 0.1095, 0.4873, 0.9946], ["Se", 0.1091, 0.4871, 0.1287], ["Mo", 0.4428, 0.3206, 0.0614], ["Se", 0.109, 0.9876, 0.9947], ["Se", 0.1091, 0.986, 0.1293], ["Mo", 0.6084, 0.6537, 0.0613], ["Se", 0.2747, 0.3192, 0.9949], ["Se", 0.2771, 0.3213, 0.1289], ["Mo", 0.7743, 0.9863, 0.0624], ["Se", 0.4416, 0.6531, 0.9941], ["Se", 0.442, 0.6541, 0.1282], ["Mo", 0.6067, 0.1517, 0.0614], ["Se", 0.2744, 0.8203, 0.9941], ["Se", 0.275, 0.8197, 0.1282], ["Mo", 0.7755, 0.4906, 0.0608], ["Se", 0.4411, 0.1529, 0.9943], ["Se", 0.4418, 0.1533, 0.1285], ["Mo", 0.9426, 0.8211, 0.0618], ["Se", 0.6079, 0.4878, 0.9939], ["Se", 0.6089, 0.488, 0.1283], ["Mo", 0.9438, 0.3203, 0.0617], ["Se", 0.6089, 0.9866, 0.9942], ["Se", 0.6056, 0.9847, 0.1283], ["O", 0.557, 0.1499, 0.3184], ["O", 0.0993, 0.6533, 0.7129], ["O", 0.1695, 0.9937, 0.667], ["O", 0.1921, 0.5148, 0.7463], ["O", 0.0248, 0.5474, 0.3355], ["Al", 0.787, 0.3832, 0.4736], ["O", 0.3776, 0.5602, 0.6552], ["Al", 0.0459, 0.0327, 0.6477], ["O", 0.4926, 0.9118, 0.5117], ["O", 0.5727, 0.868, 0.8273], ["Hf", 0.7245, 0.1309, 0.3024], ["Al", 0.8956, 0.7089, 0.6031], ["Al", 0.7386, 0.2933, 0.7461], ["O", 0.4981, 0.0667, 0.7999], ["O", 0.9689, 0.993, 0.4932], ["O", 0.7818, 0.6678, 0.5495], ["Al", 0.3104, 0.6372, 0.3478], ["O", 0.3239, 0.2604, 0.6138], ["Al", 0.5597, 0.871, 0.5693], ["O", 0.1062, 0.4919, 0.6356], ["O", 0.2061, 0.101, 0.5382], ["O", 0.7467, 0.1545, 0.2264], ["O", 0.9716, 0.4953, 0.8203], ["O", 0.6303, 0.0594, 0.5948], ["O", 0.9753, 0.7813, 0.489], ["O", 0.829, 0.015, 0.7774], ["O", 0.1826, 0.0308, 0.4384], ["O", 0.8609, 0.6593, 0.7586], ["O", 0.5973, 0.5362, 0.402], ["Al", 0.7571, 0.8653, 0.631], ["O", 0.1888, 0.4799, 0.3819], ["Al", 0.9775, 0.6076, 0.7718], ["Al", 0.9831, 0.6381, 0.4743], ["O", 0.0561, 0.1693, 0.6055], ["O", 0.1516, 0.5464, 0.541], ["O", 0.1286, 0.2724, 0.4862], ["Al", 0.1427, 0.9095, 0.8337], ["O", 0.3904, 0.0633, 0.6098], ["O", 0.9498, 0.3969, 0.4406], ["Al", 0.0026, 0.1143, 0.3143], ["Al", 0.4568, 0.0555, 0.7325], ["O", 0.4494, 0.7268, 0.7435], ["Hf", 0.1383, 0.4548, 0.4607], ["O", 0.1404, 0.7617, 0.8047], ["Hf", 0.6768, 0.8587, 0.3578], ["O", 0.1048, 0.7845, 0.2605], ["O", 0.0001, 0.9203, 0.8412], ["O", 0.1468, 0.6737, 0.4593], ["O", 0.0651, 0.0057, 0.2935], ["O", 0.7197, 0.7343, 0.3156], ["O", 0.3471, 0.5292, 0.8294], ["Al", 0.4576, 0.2366, 0.6394], ["Hf", 0.7099, 0.5623, 0.7092], ["O", 0.5701, 0.8539, 0.6465], ["Al", 0.1142, 0.9702, 0.3603], ["O", 0.9793, 0.2764, 0.6996], ["O", 0.8782, 0.3013, 0.3343], ["Al", 0.0756, 0.1212, 0.4489], ["Al", 0.2327, 0.406, 0.7841], ["Al", 0.3469, 0.0723, 0.5427], ["Hf", 0.6068, 0.0707, 0.4581], ["O", 0.737, 0.4506, 0.3377], ["O", 0.286, 0.0129, 0.3512], ["O", 0.0583, 0.284, 0.8009], ["O", 0.7768, 0.5568, 0.6343], ["Al", 0.226, 0.1192, 0.7274], ["Al", 0.4848, 0.5962, 0.4283], ["Al", 0.3596, 0.0909, 0.4187], ["Hf", 0.5234, 0.679, 0.8094], ["Al", 0.5119, 0.7009, 0.6838], ["O", 0.4328, 0.6885, 0.5611], ["O", 0.858, 0.5466, 0.4258], ["O", 0.6953, 0.985, 0.4232], ["Al", 0.5307, 0.3957, 0.4482], ["O", 0.4475, 0.9962, 0.41], ["Al", 0.6577, 0.0294, 0.6603], ["Al", 0.6016, 0.2923, 0.3583], ["O", 0.7818, 0.2156, 0.8004], ["O", 0.4424, 0.1341, 0.4859], ["O", 0.6123, 0.3087, 0.598], ["Al", 0.8578, 0.9271, 0.8342], ["Al", 0.449, 0.559, 0.5262], ["O", 0.8194, 0.0426, 0.655], ["O", 0.4519, 0.2816, 0.8242], ["Hf", 0.7827, 0.6489, 0.3654], ["Al", 0.6726, 0.4857, 0.5661], ["O", 0.0429, 0.7, 0.6055], ["O", 0.6512, 0.4171, 0.4972], ["O", 0.2954, 0.7514, 0.6032], ["Al", 0.4717, 0.3562, 0.751], ["O", 0.5895, 0.6859, 0.4843], ["O", 0.9369, 0.2817, 0.8963], ["O", 0.412, 0.438, 0.471], ["O", 0.3402, 0.612, 0.4672], ["O", 0.9173, 0.8709, 0.6248], ["Al", 0.0053, 0.5113, 0.5833], ["O", 0.5324, 0.5082, 0.5749], ["Al", 0.8735, 0.4317, 0.3745], ["O", 0.4611, 0.2659, 0.3977], ["Al", 0.1079, 0.7239, 0.3245], ["Hf", 0.2616, 0.7235, 0.7568], ["O", 0.2842, 0.777, 0.3399], ["O", 0.2859, 0.4317, 0.5691], ["Al", 0.2707, 0.5733, 0.6019], ["O", 0.0765, 0.2766, 0.2931], ["Al", 0.4184, 0.9606, 0.3401], ["O", 0.8233, 0.0254, 0.3166], ["O", 0.631, 0.1299, 0.7062], ["Al", 0.9437, 0.2183, 0.6329], ["O", 0.8026, 0.0224, 0.8761], ["O", 0.051, 0.092, 0.3801], ["O", 0.2752, 0.9912, 0.88], ["O", 0.5619, 0.9345, 0.3211], ["Hf", 0.7915, 0.8064, 0.4959], ["Al", 0.0698, 0.4121, 0.3209], ["O", 0.344, 0.8923, 0.7056], ["O", 0.4092, 0.1744, 0.7093], ["Al", 0.0481, 0.4634, 0.7027], ["O", 0.7297, 0.2259, 0.509], ["Al", 0.7056, 0.2302, 0.5772], ["O", 0.245, 0.0373, 0.7832], ["O", 0.2276, 0.8941, 0.5352], ["O", 0.877, 0.3121, 0.6009], ["O", 0.0128, 0.7868, 0.3606], ["O", 0.9014, 0.5089, 0.5282], ["Hf", 0.2982, 0.7457, 0.5132], ["Al", 0.4093, 0.4369, 0.6258], ["Al", 0.3824, 0.1011, 0.8329], ["Al", 0.1999, 0.2491, 0.5589], ["O", 0.7855, 0.7991, 0.4138], ["O", 0.0586, 0.0936, 0.7151], ["O", 0.5549, 0.5453, 0.7624], ["O", 0.8849, 0.4347, 0.7214], ["O", 0.4742, 0.6853, 0.3715], ["Hf", 0.2301, 0.8667, 0.6322], ["Al", 0.9465, 0.3381, 0.8314], ["Al", 0.1048, 0.9433, 0.501], ["O", 0.6971, 0.2747, 0.413], ["O", 0.2917, 0.3023, 0.7509], ["Al", 0.7017, 0.0348, 0.8192], ["O", 0.7293, 0.7516, 0.8306], ["O", 0.5098, 0.4087, 0.6755], ["O", 0.2338, 0.5484, 0.2853], ["O", 0.6767, 0.722, 0.6773], ["O", 0.7167, 0.8738, 0.5623], ["Al", 0.9702, 0.1597, 0.7492], ["O", 0.6425, 0.3737, 0.7491], ["H", 0.0601, 0.9477, 0.2643], ["H", 0.1544, 0.7757, 0.2311], ["H", 0.2686, 0.5027, 0.2638], ["H", 0.7694, 0.2333, 0.2049], ["H", 0.8658, 0.1115, 0.8921], ["H", 0.5359, 0.3375, 0.8427], ["H", 0.7732, 0.704, 0.8156], ["H", 0.8988, 0.3141, 0.9229]]}, "definitions": "The barrier for holes is the channel's valence edge less the insulator's, and that for electrons is the insulator's conduction edge less the channel's. By our own rule, the glass's valence edge passes over one filled level for every 20 anions, which in oxides usually puts it 0.2 to 0.7 eV under the highest, and with nitrogen can put it further. Its conduction edge passes over up to as many empty levels that are spread over fewer than ten atoms.", "run_times": ["r²SCAN and HSE06 on the channel in our DFT code, 2 runs (3 to 12 atoms): 10 to 58 s each on 16 vCPUs (AMD EPYC).", "melt, quench and vibrations of the glass with PET-MAD, 6 runs (117 atoms): 940 to 1,363 s each on 4 vCPUs (Intel Xeon).", "r²SCAN relaxation of the glass in our DFT code, 6 runs (117 atoms): 84 to 136 s each on 16 vCPUs (AMD EPYC).", "levels of the glass in our DFT code, once with HSE06 and twice with dielectric-dependent PBE0, 6 runs (117 atoms): 218 to 411 s each on 16 vCPUs (AMD EPYC).", "melt and quench of the film with PET-MAD, 16 runs (155 atoms): 2,540 to 5,944 s each on 4 vCPUs (AMD EPYC).", "relaxation of the sheet on the film with PET-MAD and D3, 16 runs (191 atoms): 430 to 1,486 s each on 4 vCPUs (AMD EPYC, Intel Xeon).", "r²SCAN+rVV10 relaxation of the stack in our DFT code, 16 runs (191 atoms): 97 to 291 s each on 16 vCPUs (AMD EPYC)."]}